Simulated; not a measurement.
{"formula": "Ni2TiO4", "space_group": "Fd-3m", "property": "infrared spectrum", "method": {"name": "PBEsol+U (U = 6.2 eV on Ni), from the harmonic vibrations at Γ and the Born charges", "program": "dft", "known_error": "In our tests of r²SCAN on 200 measured infrared and Raman lines of 41 crystals, half of the frequencies were within 1.6% and nine in ten within 7%, soft ones worst, but no intensity was compared with a measurement; none of those tests was in PBEsol+U."}, "notes": ["By symmetry, the optical modes are A1g + Eg + 3T2g, seen in Raman spectra alone; 4T1u, seen in infrared spectra alone; and 2A2u + 2Eu + T1g + 2T2u, seen in neither.", "The lines are at their harmonic, transverse frequencies. Stability away from Γ wasn't calculated. Only some are described one by one, mostly the strongest. Intensities are areas, averaged over directions and for a mole of the formula as it's written. A relative one has the largest as 100, and is null where symmetry forbids the line. Only the main shares of the kinetic energy are given. A line with no motion named may still stretch bonds.", "The remaining notes are on the crystal's structure and ground state.", "In our tests on oxides of divalent Mn or Ni, the gap in r²SCAN with a U was mostly too narrow, by up to 1.8 eV.", "r²SCAN+U can choose the wrong magnetic order, or give one to a crystal that really has none."], "values": {"infrared_active_lines": 4, "strongest_line_cm-1": 613, "its_intensity_km_per_mol": 4445, "total_intensity_km_per_mol": 5864, "highest_polar_longitudinal_frequency_cm-1": 778, "lines": [{"frequency_cm-1": 157, "symmetry": "T2u", "relative_intensity": null, "raman_active": false, "kinetic_energy": "Ni 88%"}, {"frequency_cm-1": 312, "symmetry": "T1u", "relative_intensity": 14, "raman_active": false, "kinetic_energy": "Ni 64%, Ti 21%, O 15%"}, {"frequency_cm-1": 364, "symmetry": "T1u", "relative_intensity": 18, "raman_active": false, "kinetic_energy": "O 74%, Ni 24%", "motion": "bends TiO₄ groups"}, {"frequency_cm-1": 613, "symmetry": "T1u", "relative_intensity": 100, "raman_active": false, "kinetic_energy": "O 66%, Ti 34%", "motion": "stretches Ti–O antisymmetrically"}, {"frequency_cm-1": 759, "symmetry": "A1g", "relative_intensity": null, "raman_active": true, "kinetic_energy": "O 100%", "motion": "stretches Ti–O symmetrically"}], "all_absorbing_lines_cm-1": [192, 312, 364, 613], "their_relative_intensities": [0, 14, 18, 100]}, "structure": {"origin_choice": 2, "cell": {"a": 8.352}, "sites": [["Ni", "16c", 0, 0, 0], ["Ti", "8b", 0.375, 0.375, 0.375], ["O", "32e", 0.2477, 0.2477, 0.2477]], "relaxed_in": "r²SCAN+U (U = 2.4 eV on Ni and 1.4 eV on Ti)", "starting_structure": "a calculated one from the Alexandria database"}, "ground_state": {"method": "r²SCAN+U", "program": "dft", "energy_above_hull_meV_per_atom": 3, "magnetic_order": "ferromagnetic"}, "notes_on_the_results": {"notes": ["Perturbation theory here doesn't take r²SCAN+U with spin, so the crystal was relaxed again in PBEsol+U, with a U of 6.2 eV on Ni. These results are for that crystal, and the structure that is given is the one from which it began. The new cell is 0.5% smaller, and its gap on the k-mesh is 2.68 eV.", "The Born charges, as means over directions and each element's atoms, are 2.27 for Ni, 4.13 for Ti and −2.17 for O. A flat surface's strongest phonon polariton, at which the permittivity is −1, lies at 752 cm⁻¹."]}, "run_times": {"this_property": ["PBEsol+U single point, 2 runs (14 atoms, spin-polarised): 3 s (4×4×4 k-mesh) and 7 s (7×7×7 k-mesh) on 4 vCPUs (AMD EPYC).", "PBEsol+U relaxation (14 atoms, 4×4×4 k-mesh, spin-polarised, 4 steps): 9 s on 4 vCPUs (AMD EPYC).", "PBEsol+U single point with band energies, 2 runs (14 atoms, 7×7×7 k-mesh, spin-polarised): 7 s (bands at 2 k-points) and 10 s (bands at 33 k-points) on 4 vCPUs (AMD EPYC).", "PBEsol+U DFPT Γ-point phonons, permittivity and Born charges with their ground state (14 atoms, 4×4×4 k-mesh, 4×4×4 k-mesh for the field's response in a reduced basis, spin-polarised): 2.2 min on 16 vCPUs (AMD EPYC).", "Together these used 38 vCPU-minutes."]}}